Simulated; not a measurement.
{"formula": "Y3Ni4Zn4", "space_group": "Immm", "property": "relaxed structure and formation energy", "method": {"name": "r²SCAN", "program": "dft", "known_error": "On alloys and other crystals with few anions or none in our tests, it missed measured formation enthalpies by 0.05 eV per atom and volumes by 1.5% on average. Its competing phases and elements may have used any of our builds. Put on one zero, their energies agreed within 0.13 meV per atom in nine of ten, but about one magnetic run in fifty ended in another state."}, "notes": ["A learned potential took the relaxation's first steps, and DFT finished it. No distortion of lower symmetry was looked for, except any that an order of spins or orbitals brings, so the crystal may be unstable against one.", "The hull is built from a list of measured and predicted phases of these elements, in the same method. Most of those were relaxed by a learned potential and then loosely by DFT, which in a few left the potential's cell as it was.", "In our tests the cohesive energies of 22 transition metals missed by 0.4 eV per atom on average, and a compound carries its elements' errors in proportion.", "The states at the Fermi level are averaged over about 0.1 eV.", "A label such as Y1 counts that element's sites, in the structure's order.", "The formation energy is relative to hcp Y (ferromagnetic in r²SCAN, unlike the real metal; the moments lower that metal by about 40 meV per Y atom), ferromagnetic fcc Ni and hcp Zn.", "Our list of phases has no other structure of this formula, so none was compared."], "values": {"formation_energy_eV_per_atom": -0.381, "energy_above_hull_meV_per_atom": 46, "cohesive_energy_eV_per_atom": 3.73, "band_gap_eV": 0.0, "states_at_fermi_level_per_eV_per_atom": 0.5, "unenhanced_sommerfeld_coefficient_mJ_per_K2_per_mol_of_atoms": 1.18, "density_g_per_cm3": 6.86, "volume_Å3_per_atom": 16.78, "magnetic_order": "none", "dimensions_of_bonding": 3, "is_polar": false, "nearest_neighbours_Å": {"Ni–Ni": 2.38, "Ni–Zn": 2.46, "Y–Ni": 2.85}, "neighbours": {"Y1": "6 Ni (2 at 2.92 and 4 at 3.03 Å) and 8 Zn at 3.29 Å", "Y2": "6 Ni (2 at 2.85 and 4 at 2.89 Å), 6 Zn at 2.99 Å and 1 Y at 3.44 Å", "Ni1": "1 Ni at 2.38 Å, 2 Zn at 2.46 Å and 6 Y (4 at 2.89 and 2 at 3.03 Å)", "Ni2": "6 Zn (4 at 2.47 and 2 at 2.62 Å) and 3 Y (2 at 2.85 and 1 at 2.92 Å)", "Zn": "4 Ni (1 at 2.46, 2 at 2.47 and 1 at 2.62 Å), 3 Zn (1 at 2.62 and 2 at 3.05 Å) and 5 Y (3 at 2.99 and 2 at 3.29 Å)"}, "lowest_mixture_of_other_formulas": [{"formula": "Y3Ni6Zn2", "space_group": "Im-3m", "share_of_atoms": 0.571, "formation_energy_eV_per_atom": -0.42, "structure_is_from": "Alexandria"}, {"formula": "YZn2", "space_group": "Imma", "share_of_atoms": 0.273, "formation_energy_eV_per_atom": -0.453, "structure_is_by_analogy": true}, {"formula": "YNi2Zn3", "space_group": "P6/mmm", "share_of_atoms": 0.156, "formation_energy_eV_per_atom": -0.407, "structure_is_by_analogy": true}], "energy_above_that_mixture_meV_per_atom": 46}, "structure": {"cell": {"a": 3.988, "b": 6.933, "c": 13.357}, "sites": [["Y", "2a", 0, 0, 0], ["Y", "4j", 0.5, 0, 0.3713], ["Ni", "4h", 0, 0.1717, 0.5], ["Ni", "4i", 0, 0, 0.2186], ["Zn", "8l", 0, 0.3108, 0.3302]], "relaxed_in": "r²SCAN", "before_relaxation": {"source": "a calculated one from the Alexandria database", "space_group": "Immm", "cell": {"a": 4.013, "b": 7.014, "c": 13.511}, "sites": [["Y", "2a", 0, 0, 0], ["Y", "4j", 0.5, 0, 0.3723], ["Ni", "4h", 0, 0.1739, 0.5], ["Ni", "4i", 0, 0, 0.2191], ["Zn", "8l", 0, 0.3094, 0.3298]]}}, "notes_on_the_results": {"notes": ["No lower state came from starting with parallel or opposed spins."]}, "run_times": {"relaxation_and_ground_state": ["The learned potential PET-OMat, first guess at the structure, which DFT may not use (11 atoms): 8 s on 4 vCPUs (AMD EPYC).", "r²SCAN single point, 7 runs (11 atoms): from 11 s (240 k-points, light settings) to 29 s (192 k-points, spin-polarised, light settings) on 4 vCPUs (AMD EPYC), summing to 2.2 min.", "r²SCAN single point, 5 runs: from 10 s (11 atoms, 540 k-points) to 44 s (22 atoms, 120 k-points, spin-polarised, light settings) on 16 vCPUs, summing to 1.8 min.", "r²SCAN relaxation, 2 runs (11 atoms, 5 steps): 13 s (240 k-points) and 19 s (540 k-points) on 16 vCPUs (AMD EPYC).", "r²SCAN single point with band energies (11 atoms, 240 k-points, bands at 210 k-points): 12 s on 16 vCPUs (AMD EPYC).", "Together these used 49 vCPU-minutes."]}}